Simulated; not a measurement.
{"material": "MgAu on InAlAs₂(110)", "family": "metallic compounds on III–V and II–VI semiconductors", "design": {"semiconductor": "InAlAs2", "face": "(110)", "contact": "MgAu"}, "name": "MgAu on InAlAs₂(110)", "semiconductor": "InAlAs2", "semiconductor_face": "(110)", "contact": "MgAu", "contact_structure": "relaxed from COD 1510230", "contact_space_group": "Pm-3m", "spin": "none, so any magnetic order is left out", "terminating_element": null, "segregated_element": null, "method": "Periodic cells of alternating semiconductor and contact, each with two interfaces and its own orientation of the contact, which takes the strain. The learned potential PET-MAD chose each cell's endings and arrangement. Our DFT code then relaxed all but the semiconductor's middle in r²SCAN (PAW, 480 eV). A barrier joins r²SCAN's Fermi level to the bulk's HSE06 band edges through the electrostatic potential in that middle, with spin–orbit coupling in the valence edge. It and the interface energy are means of the cell's two interfaces. The interface energy is against the bulk semiconductor and the strained contact, whose strain energy is the learned potential's, at the chemical potentials given, which are in the middle of any range that is left free, and against the pure element for any added atoms. That with no reservoir has each cell at the potentials that favour it least, of those that the two crystals allow with the difference between the two mixed elements held as given. A relaxation has settled once its forces are under 0.12 eV/Å and the next step promises under 0.03 eV, or once they are under 0.35 eV/Å and two steps have gained under 0.03 eV.", "check_against_measurements": {"summary": "This method failed its comparison with measurements on such contacts. Against 47 published barriers of cleanly laid contacts on III–V crystals, nearly all pure metals and two on an antimony-covered face, it was 0.30 eV off (root mean square), and 0.19 eV too low on average. The difference between two contacts on one crystal was 0.22 eV off, which is worse than the 0.17 eV of predicting none, though the difference between two semiconductors under one metal did beat that. These compounds, the ordered alloys and interface energies are unchecked. So these values are this method's, and aren't known to be a real contact's.", "properties": {}}, "notes": ["arsenic's chemical potential is against its layers as r²SCAN relaxed them, which lie much further apart than in grey arsenic", "every interface is clean and at 0 K; the search lets the outer 3 to 4 Å of each crystal mix, which for a reactive metal can take up most or all of the contact, as that may be only 11 Å thick", "the search is short and can miss the lowest arrangement, and the barriers have no image lowering or band bending", "the k-mesh is shifted to leave out the zone's centre, so states at a band's very edge aren't sampled; a negative barrier means that the Fermi level lies in the band, and its size is rough", "VASP supplied the band edges' small steps from the k-mesh to the true extrema, and the spin–orbit shift", "the two mixed elements' chemical potentials differ as the energies of formation of InAs and AlAs do, or as nearly as the contact allows", "InAlAs₂ is an ordered crystal, which stands for the alloy with equal parts"], "caution": "Some of these results are doubtful; see the notes after them.", "electron_barrier_eV": 0.65, "hole_barrier_eV": 0.71, "hse06_band_gap_eV": 1.36, "interface_energy_J_per_m2": 0.6, "interface_energy_with_no_reservoir_J_per_m2": 1.06, "values_are": "means over the cells", "cells_without_a_result": 0, "barrier_standard_error_eV": 0.07, "barrier_standard_error_is": "from the 0.14 eV by which such a contact's cells usually scatter", "chemical_potentials_against_the_elements_eV": {"In": -0.37, "Al": -0.85, "As": -0.37, "Mg": -0.61, "Au": -0.61}, "cells": [{"contact_face": "(210)", "contact_strains_percent": [3.9, -1.3], "area_angstrom2": 73.6, "formula": "Al18As39Au23In18Mg27", "electron_barrier_eV": 0.69, "hole_barrier_eV": 0.67, "interface_energy_J_per_m2": 0.58, "rough_electron_barriers_at_the_semiconductors_upper_and_lower_faces_from_the_field_in_its_middle_eV": [0.74, 0.64], "k_mesh": [4, 4, 1], "largest_force_eV_per_angstrom": 0.045, "relaxation_settled": true, "thickest_mixed_layer_angstrom": 0.6, "contact_atoms": 50, "contact_atoms_over_3.6_angstrom_from_the_semiconductors": 32, "structure_from_the_learned_potential": {"lattice_angstrom": [[4.156, 5.901, 0.0], [-8.311, 5.901, 0.0], [-2.722, 1.159, 38.637]], "species": ["Mg", "Mg", "Mg", "Au", "Au", "Au", "Mg", "Au", "Mg", "Au", "Au", "Mg", "Mg", "Mg", "In", "In", "As", "As", "As", "Mg", "As", "Al", "As", "Al", "As", "Al", "As", "As", "As", "In", "In", "In", "Al", "Al", "Al", "As", "As", "As", "As", "As", "As", "In", "In", "In", "Al", "As", "Al", "As", "Al", "As", "As", "As", "As", "In", "In", "In", "Al", "As", "Al", "As", "Al", "As", "As", "As", "As", "In", "In", "In", "Al", "As", "Al", "As", "Al", "As", "As", "As", "As", "In", "In", "In", "Al", "Al", "As", "As", "Al", "As", "Mg", "As", "As", "In", "As", "Mg", "Mg", "Au", "Au", "Mg", "Mg", "Mg", "Au", "Au", "Au", "Mg", "Mg", "Mg", "Au", "Au", "Au", "Mg", "Mg", "Mg", "Au", "Au", "Au", "Mg", "Mg", "Mg", "Au", "Au", "Au", "Mg", "Mg", "Mg", "Au", "Au", "Au"], "cartesian_positions_angstrom": [[-1.221, 7.518, -17.928], [1.487, 5.779, -17.91], [-4.112, 9.578, -17.739], [-5.604, 4.374, -17.293], [-0.021, 0.449, -17.064], [-2.225, 2.335, -16.483], [0.282, 3.229, -16.218], [-5.731, 7.676, -16.337], [-3.084, 5.255, -16.106], [-0.271, 5.976, -15.806], [-2.922, 7.957, -15.781], [-0.395, 8.618, -15.328], [-6.468, 5.502, -15.003], [2.352, 6.08, -14.858], [-1.998, 3.065, -13.691], [-6.041, 8.617, -13.768], [0.175, 4.599, -13.578], [-4.262, 4.602, -13.518], [-4.241, 10.604, -13.423], [-2.344, 8.88, -13.201], [2.08, 7.353, -11.523], [0.048, 5.915, -11.43], [-6.204, 7.256, -11.487], [-4.172, 5.833, -11.364], [-2.091, 7.138, -11.432], [-4.176, 11.874, -11.345], [0.035, 4.566, -9.364], [-4.128, 10.467, -9.327], [-4.199, 4.509, -9.307], [-2.073, 2.996, -9.373], [-6.204, 8.872, -9.386], [-2.096, 8.779, -9.355], [0.013, 5.906, -7.269], [-4.171, 5.896, -7.257], [-4.148, 11.811, -7.255], [2.09, 7.262, -7.303], [-6.23, 7.264, -7.297], [-2.085, 7.221, -7.256], [-4.156, 4.554, -5.194], [-4.156, 10.455, -5.194], [0.0, 4.554, -5.194], [-2.078, 8.852, -5.194], [2.078, 2.951, -5.194], [-2.078, 2.951, -5.194], [-4.156, 5.901, -3.117], [-2.078, 7.249, -3.117], [4.156, 5.901, -3.117], [-6.233, 7.249, -3.117], [0.0, 5.901, -3.117], [2.078, 7.249, -3.117], [-4.156, 4.554, -1.039], [-4.156, 10.455, -1.039], [0.0, 4.554, -1.039], [-2.078, 8.852, -1.039], [2.078, 2.951, -1.039], [-2.078, 2.951, -1.039], [-4.156, 5.901, 1.039], [-2.078, 7.249, 1.039], [4.156, 5.901, 1.039], [-6.233, 7.249, 1.039], [0.0, 5.901, 1.039], [2.078, 7.249, 1.039], [-4.156, 4.554, 3.117], [-4.156, 10.455, 3.117], [0.0, 4.554, 3.117], [-2.078, 8.852, 3.117], [-6.233, 8.852, 3.117], [-2.078, 2.951, 3.117], [-4.156, 5.901, 5.194], [-2.078, 7.249, 5.194], [4.156, 5.901, 5.194], [-6.233, 7.249, 5.194], [0.0, 5.901, 5.194], [2.078, 7.249, 5.194], [-4.117, 4.522, 7.21], [-4.174, 10.438, 7.247], [-0.025, 4.58, 7.322], [-6.277, 8.882, 7.229], [-2.067, 8.881, 7.252], [-2.055, 2.885, 7.366], [-4.133, 5.917, 9.209], [-4.246, 11.808, 9.284], [-6.27, 7.2, 9.311], [-2.052, 7.251, 9.308], [0.04, 5.92, 9.434], [2.078, 7.324, 9.58], [1.881, 3.22, 11.001], [-4.061, 4.562, 11.249], [-4.218, 10.437, 11.377], [-2.027, 8.761, 11.444], [-0.146, 4.733, 11.614], [-6.28, 6.033, 11.834], [-2.027, 2.869, 11.827], [-3.77, 6.177, 13.194], [-6.565, 8.071, 13.482], [-1.01, 6.597, 13.45], [1.686, 5.012, 13.545], [-4.005, 8.952, 13.696], [-1.239, 9.311, 14.23], [-4.128, 11.784, 14.34], [1.471, 7.663, 14.364], [-2.852, 4.424, 15.098], [-0.22, 2.622, 15.217], [-5.602, 6.294, 15.212], [-0.179, 5.311, 15.793], [-2.982, 7.189, 15.694], [-5.789, 9.312, 15.922], [-0.344, 8.002, 16.476], [-3.131, 10.008, 16.414], [2.446, 6.112, 16.535], [-1.958, 2.948, 17.349], [-4.666, 4.805, 17.33], [-7.375, 6.813, 17.404], [-2.103, 5.728, 17.916], [-4.776, 7.574, 17.993], [0.766, 3.672, 18.021], [0.614, 6.427, 18.66], [-2.188, 8.434, 18.495], [-4.908, 10.382, 18.635], [-3.744, 3.264, 19.502], [-6.376, 5.139, 19.508], [-0.944, 1.403, 19.466], [-1.126, 4.248, 19.947], [-3.883, 5.865, 20.404], [-6.602, 7.895, 20.205]]}, "structure_relaxed_in_r2scan": {"lattice_angstrom": [[4.156, 5.901, 0.0], [-8.311, 5.901, 0.0], [-2.712, 1.156, 38.597]], "species": ["Mg", "Mg", "Mg", "Au", "Au", "Au", "Mg", "Au", "Mg", "Au", "Au", "Mg", "Mg", "Mg", "In", "In", "As", "As", "As", "Mg", "As", "Al", "As", "Al", "As", "Al", "As", "As", "As", "In", "In", "In", "Al", "Al", "Al", "As", "As", "As", "As", "As", "As", "In", "In", "In", "Al", "As", "Al", "As", "Al", "As", "As", "As", "As", "In", "In", "In", "Al", "As", "Al", "As", "Al", "As", "As", "As", "As", "In", "In", "In", "Al", "As", "Al", "As", "Al", "As", "As", "As", "As", "In", "In", "In", "Al", "Al", "As", "As", "Al", "As", "Mg", "As", "As", "In", "As", "Mg", "Mg", "Au", "Au", "Mg", "Mg", "Mg", "Au", "Au", "Au", "Mg", "Mg", "Mg", "Au", "Au", "Au", "Mg", "Mg", "Mg", "Au", "Au", "Au", "Mg", "Mg", "Mg", "Au", "Au", "Au", "Mg", "Mg", "Mg", "Au", "Au", "Au"], "cartesian_positions_angstrom": [[-1.228, 7.499, -17.938], [1.486, 5.762, -17.906], [-4.141, 9.59, -17.742], [-5.662, 4.375, -17.296], [0.03, 0.487, -17.059], [-2.194, 2.36, -16.5], [0.298, 3.258, -16.232], [-5.702, 7.69, -16.298], [-3.126, 5.267, -16.111], [-0.296, 5.994, -15.783], [-2.909, 7.937, -15.802], [-0.394, 8.644, -15.372], [-6.46, 5.493, -15.006], [2.368, 6.07, -14.895], [-2.03, 3.058, -13.689], [-6.046, 8.628, -13.756], [0.16, 4.562, -13.565], [-4.272, 4.586, -13.497], [-4.243, 10.602, -13.416], [-2.337, 8.851, -13.238], [2.072, 7.344, -11.506], [0.037, 5.908, -11.44], [-6.208, 7.253, -11.475], [-4.171, 5.832, -11.37], [-2.096, 7.136, -11.427], [-4.18, 11.864, -11.346], [0.027, 4.564, -9.362], [-4.129, 10.46, -9.322], [-4.203, 4.511, -9.301], [-2.081, 2.993, -9.375], [-6.211, 8.869, -9.393], [-2.094, 8.774, -9.369], [0.01, 5.906, -7.276], [-4.173, 5.897, -7.262], [-4.148, 11.81, -7.26], [2.087, 7.267, -7.299], [-6.232, 7.27, -7.295], [-2.087, 7.23, -7.257], [-4.156, 4.554, -5.194], [-4.156, 10.455, -5.194], [0.0, 4.554, -5.194], [-2.078, 8.852, -5.194], [2.078, 2.951, -5.194], [-2.078, 2.951, -5.194], [-4.156, 5.901, -3.117], [-2.078, 7.249, -3.117], [4.156, 5.901, -3.117], [-6.233, 7.249, -3.117], [0.0, 5.901, -3.117], [2.078, 7.249, -3.117], [-4.156, 4.554, -1.039], [-4.156, 10.455, -1.039], [0.0, 4.554, -1.039], [-2.078, 8.852, -1.039], [2.078, 2.951, -1.039], [-2.078, 2.951, -1.039], [-4.156, 5.901, 1.039], [-2.078, 7.249, 1.039], [4.156, 5.901, 1.039], [-6.233, 7.249, 1.039], [0.0, 5.901, 1.039], [2.078, 7.249, 1.039], [-4.156, 4.554, 3.117], [-4.156, 10.455, 3.117], [0.0, 4.554, 3.117], [-2.078, 8.852, 3.117], [-6.233, 8.852, 3.117], [-2.078, 2.951, 3.117], [-4.156, 5.901, 5.194], [-2.078, 7.249, 5.194], [4.156, 5.901, 5.194], [-6.233, 7.249, 5.194], [0.0, 5.901, 5.194], [2.078, 7.249, 5.194], [-4.12, 4.516, 7.203], [-4.181, 10.439, 7.244], [-0.031, 4.577, 7.316], [-6.28, 8.879, 7.236], [-2.073, 8.882, 7.256], [-2.059, 2.877, 7.378], [-4.148, 5.91, 9.209], [-4.248, 11.81, 9.288], [-6.277, 7.202, 9.3], [-2.069, 7.248, 9.288], [0.026, 5.915, 9.439], [2.067, 7.317, 9.578], [1.872, 3.216, 11.008], [-4.114, 4.546, 11.237], [-4.24, 10.446, 11.38], [-2.069, 8.723, 11.464], [-0.157, 4.733, 11.621], [-6.306, 6.017, 11.853], [-2.081, 2.899, 11.818], [-3.778, 6.19, 13.183], [-6.507, 8.06, 13.491], [-1.018, 6.624, 13.462], [1.716, 5.026, 13.538], [-3.98, 8.965, 13.719], [-1.262, 9.388, 14.265], [-4.08, 11.79, 14.316], [1.459, 7.677, 14.354], [-2.849, 4.45, 15.113], [-0.187, 2.617, 15.229], [-5.579, 6.264, 15.229], [-0.186, 5.326, 15.817], [-2.968, 7.204, 15.709], [-5.768, 9.343, 15.906], [-0.342, 8.025, 16.486], [-3.131, 10.014, 16.453], [2.477, 6.129, 16.527], [-1.967, 2.976, 17.318], [-4.674, 4.822, 17.357], [-7.341, 6.784, 17.375], [-2.109, 5.729, 17.933], [-4.78, 7.586, 17.98], [0.774, 3.653, 17.997], [0.614, 6.41, 18.592], [-2.18, 8.41, 18.521], [-4.931, 10.376, 18.638], [-3.743, 3.24, 19.469], [-6.385, 5.141, 19.512], [-0.946, 1.386, 19.391], [-1.119, 4.196, 19.912], [-3.859, 5.844, 20.342], [-6.622, 7.91, 20.199]]}}, {"contact_face": "(111)", "contact_strains_percent": [3.7, 2.0], "area_angstrom2": 98.1, "formula": "Al22As48Au29In21Mg34", "electron_barrier_eV": 0.68, "hole_barrier_eV": 0.68, "interface_energy_J_per_m2": 0.51, "rough_electron_barriers_at_the_semiconductors_upper_and_lower_faces_from_the_field_in_its_middle_eV": [0.78, 0.58], "k_mesh": [4, 2, 1], "largest_force_eV_per_angstrom": 0.041, "relaxation_settled": true, "thickest_mixed_layer_angstrom": 0.0, "contact_atoms": 63, "contact_atoms_over_3.6_angstrom_from_the_semiconductors": 37, "structure_from_the_learned_potential": {"lattice_angstrom": [[-8.311, 0.0, 0.0], [-4.156, -11.803, 0.0], [-2.047, -4.243, 35.706]], "species": ["Au", "Au", "Au", "Au", "Au", "Mg", "Mg", "Mg", "Mg", "Mg", "Au", "Au", "Au", "Au", "Mg", "Mg", "Mg", "Mg", "As", "As", "Al", "As", "As", "Al", "As", "As", "As", "In", "As", "In", "In", "In", "Al", "Al", "Al", "Al", "As", "As", "As", "As", "As", "As", "As", "As", "In", "In", "In", "In", "Al", "As", "Al", "As", "Al", "As", "Al", "As", "As", "As", "As", "As", "In", "In", "In", "In", "Al", "As", "Al", "As", "Al", "As", "Al", "As", "As", "As", "As", "As", "In", "In", "In", "In", "Al", "As", "Al", "As", "Al", "As", "Al", "As", "As", "As", "As", "As", "In", "In", "In", "In", "Al", "Al", "Al", "As", "Al", "As", "As", "As", "As", "In", "As", "As", "Mg", "As", "Mg", "Mg", "Mg", "Mg", "Au", "Au", "Au", "Au", "Au", "Mg", "Mg", "Mg", "Mg", "Mg", "Au", "Au", "Au", "Au", "Au", "Mg", "Mg", "Mg", "Mg", "Mg", "Au", "Au", "Au", "Au", "Au", "Mg", "Mg", "Mg", "Mg", "Mg", "Au", "Au", "Au", "Au", "Au", "Mg", "Mg", "Mg", "Mg", "Mg"], "cartesian_positions_angstrom": [[-8.448, -10.582, -15.479], [-4.198, -3.517, -15.028], [-4.245, -8.218, -15.01], [-8.464, -6.095, -14.618], [-8.503, -1.082, -14.594], [-5.818, -10.532, -14.325], [-5.63, -0.87, -14.181], [-1.494, -3.54, -13.975], [-5.617, -5.731, -13.888], [-9.616, -8.653, -13.888], [-2.962, -1.049, -13.494], [-2.752, -6.388, -13.214], [-7.021, -2.987, -13.178], [-6.882, -8.122, -13.278], [-4.27, -2.943, -12.222], [-4.099, -8.562, -12.253], [-8.304, -0.253, -11.908], [-8.407, -6.079, -11.784], [-10.341, -10.323, -11.814], [-6.226, -10.116, -11.605], [-8.217, -11.632, -11.536], [-2.08, -4.26, -11.414], [-6.194, -4.588, -11.317], [-4.01, -5.765, -11.088], [-8.359, -7.197, -9.403], [-8.292, -1.229, -9.435], [-4.158, -1.222, -9.406], [-10.252, -8.993, -9.437], [-4.072, -7.365, -9.263], [-6.311, -8.767, -9.286], [-6.266, -2.843, -9.257], [-2.031, -2.788, -9.214], [-8.329, -5.932, -7.293], [-8.304, -0.013, -7.29], [-4.141, -5.895, -7.241], [-4.159, 0.023, -7.249], [-10.392, -10.469, -7.282], [-6.233, -4.568, -7.283], [-6.224, -10.461, -7.286], [-2.078, -4.544, -7.276], [-8.311, -7.249, -5.194], [-4.156, -7.249, -5.194], [-4.156, -1.348, -5.194], [-8.311, -1.348, -5.194], [-10.389, -8.852, -5.194], [-6.233, -8.852, -5.194], [-6.233, -2.951, -5.194], [-2.078, -2.951, -5.194], [-8.311, -5.901, -3.117], [-10.389, -10.455, -3.117], [-4.156, -5.901, -3.117], [-6.233, -10.455, -3.117], [-4.156, 0.0, -3.117], [-6.233, -4.554, -3.117], [0.0, 0.0, -3.117], [-2.078, -4.554, -3.117], [-8.311, -7.249, -1.039], [-4.156, -7.249, -1.039], [-4.156, -1.348, -1.039], [-8.311, -1.348, -1.039], [-10.389, -8.852, -1.039], [-6.233, -8.852, -1.039], [-6.233, -2.951, -1.039], [-2.078, -2.951, -1.039], [-8.311, -5.901, 1.039], [-10.389, -10.455, 1.039], [-4.156, -5.901, 1.039], [-6.233, -10.455, 1.039], [-4.156, 0.0, 1.039], [-6.233, -4.554, 1.039], [0.0, 0.0, 1.039], [-2.078, -4.554, 1.039], [-8.311, -7.249, 3.117], [-4.156, -7.249, 3.117], [-4.156, -1.348, 3.117], [-8.311, -1.348, 3.117], [-10.389, -8.852, 3.117], [-6.233, -8.852, 3.117], [-6.233, -2.951, 3.117], [-2.078, -2.951, 3.117], [-8.311, -5.901, 5.194], [-10.389, -10.455, 5.194], [-4.156, -5.901, 5.194], [-6.233, -10.455, 5.194], [-4.156, 0.0, 5.194], [-6.233, -4.554, 5.194], [0.0, 0.0, 5.194], [-2.078, -4.554, 5.194], [-8.295, -1.334, 7.244], [-4.179, -1.354, 7.238], [-4.164, -7.291, 7.251], [-8.298, -7.276, 7.261], [-2.078, -2.898, 7.216], [-6.234, -8.891, 7.314], [-10.379, -8.871, 7.328], [-6.247, -2.99, 7.326], [-8.29, 0.072, 9.267], [-4.186, 0.063, 9.24], [-4.251, -5.908, 9.27], [-2.096, -4.677, 9.193], [-8.253, -5.926, 9.317], [-10.386, -10.388, 9.488], [-6.236, -10.397, 9.528], [-6.253, -4.5, 9.479], [-8.229, -1.502, 11.165], [-2.148, -2.892, 11.048], [-4.28, -1.291, 11.298], [-8.474, -7.151, 11.474], [-6.338, -8.66, 11.586], [-4.478, -6.865, 11.552], [-6.194, -3.162, 11.734], [-9.8, -9.603, 11.896], [-2.022, -0.03, 12.079], [-2.203, -5.683, 12.247], [-7.758, -5.278, 13.205], [-3.282, -8.171, 13.367], [-7.735, -0.519, 13.475], [-3.524, -3.429, 13.35], [-7.533, -10.094, 13.597], [-4.844, -0.783, 13.944], [-5.01, -5.693, 13.892], [-9.054, -2.981, 14.105], [-8.93, -7.73, 14.291], [-4.887, -10.118, 14.401], [-6.21, -3.266, 14.568], [-10.28, -10.246, 14.738], [-2.148, -0.711, 15.093], [-2.166, -5.45, 15.125], [-6.258, -7.783, 15.241], [-3.589, -3.016, 15.954], [-7.663, -0.593, 16.134], [-7.709, -10.05, 16.269], [-3.406, -7.817, 16.081], [-7.718, -5.354, 15.956], [-4.908, -0.585, 16.826], [-4.87, -10.025, 17.146], [-9.032, -7.668, 17.153], [-4.911, -5.441, 16.71], [-9.175, -2.973, 16.937], [-2.185, -5.339, 17.961], [-6.35, -3.016, 17.516], [-2.152, -0.597, 17.9], [-10.414, -10.106, 17.994], [-6.285, -7.665, 17.943], [-3.663, -2.941, 18.622], [-7.737, -0.714, 18.932], [-7.59, -10.001, 19.038], [-3.476, -7.718, 18.858], [-7.747, -5.301, 18.745], [-9.115, -7.708, 19.888], [-4.887, -5.37, 19.524], [-9.248, -3.036, 19.761], [-4.906, -0.583, 19.661], [-4.803, -10.092, 19.842]]}, "structure_relaxed_in_r2scan": {"lattice_angstrom": [[-8.311, 0.0, 0.0], [-4.156, -11.803, 0.0], [-1.985, -4.177, 35.724]], "species": ["Au", "Au", "Au", "Au", "Au", "Mg", "Mg", "Mg", "Mg", "Mg", "Au", "Au", "Au", "Au", "Mg", "Mg", "Mg", "Mg", "As", "As", "Al", "As", "As", "Al", "As", "As", "As", "In", "As", "In", "In", "In", "Al", "Al", "Al", "Al", "As", "As", "As", "As", "As", "As", "As", "As", "In", "In", "In", "In", "Al", "As", "Al", "As", "Al", "As", "Al", "As", "As", "As", "As", "As", "In", "In", "In", "In", "Al", "As", "Al", "As", "Al", "As", "Al", "As", "As", "As", "As", "As", "In", "In", "In", "In", "Al", "As", "Al", "As", "Al", "As", "Al", "As", "As", "As", "As", "As", "In", "In", "In", "In", "Al", "Al", "Al", "As", "Al", "As", "As", "As", "As", "In", "As", "As", "Mg", "As", "Mg", "Mg", "Mg", "Mg", "Au", "Au", "Au", "Au", "Au", "Mg", "Mg", "Mg", "Mg", "Mg", "Au", "Au", "Au", "Au", "Au", "Mg", "Mg", "Mg", "Mg", "Mg", "Au", "Au", "Au", "Au", "Au", "Mg", "Mg", "Mg", "Mg", "Mg", "Au", "Au", "Au", "Au", "Au", "Mg", "Mg", "Mg", "Mg", "Mg"], "cartesian_positions_angstrom": [[-8.454, -10.614, -15.495], [-4.241, -3.584, -15.036], [-4.298, -8.212, -15.02], [-8.487, -6.147, -14.631], [-8.521, -1.086, -14.564], [-5.836, -10.545, -14.335], [-5.641, -0.88, -14.213], [-1.522, -3.55, -14.004], [-5.642, -5.757, -13.883], [-9.629, -8.697, -13.898], [-2.972, -1.039, -13.477], [-2.755, -6.413, -13.221], [-6.998, -3.0, -13.207], [-6.925, -8.123, -13.234], [-4.243, -2.976, -12.256], [-4.071, -8.606, -12.281], [-8.304, -0.259, -11.924], [-8.392, -6.079, -11.792], [-10.324, -10.332, -11.781], [-6.196, -10.1, -11.587], [-8.193, -11.606, -11.534], [-2.062, -4.259, -11.428], [-6.192, -4.573, -11.308], [-4.0, -5.746, -11.104], [-8.364, -7.194, -9.387], [-8.29, -1.217, -9.43], [-4.148, -1.221, -9.415], [-10.259, -8.982, -9.443], [-4.069, -7.34, -9.265], [-6.3, -8.746, -9.29], [-6.265, -2.838, -9.266], [-2.024, -2.791, -9.229], [-8.327, -5.923, -7.292], [-8.305, -0.006, -7.292], [-4.138, -5.887, -7.246], [-4.16, 0.024, -7.259], [-10.392, -10.458, -7.28], [-6.23, -4.557, -7.28], [-6.226, -10.449, -7.289], [-2.076, -4.532, -7.275], [-8.311, -7.249, -5.194], [-4.156, -7.249, -5.194], [-4.156, -1.348, -5.194], [-8.311, -1.348, -5.194], [-10.389, -8.852, -5.194], [-6.233, -8.852, -5.194], [-6.233, -2.951, -5.194], [-2.078, -2.951, -5.194], [-8.311, -5.901, -3.117], [-10.389, -10.455, -3.117], [-4.156, -5.901, -3.117], [-6.233, -10.455, -3.117], [-4.156, 0.0, -3.117], [-6.233, -4.554, -3.117], [0.0, 0.0, -3.117], [-2.078, -4.554, -3.117], [-8.311, -7.249, -1.039], [-4.156, -7.249, -1.039], [-4.156, -1.348, -1.039], [-8.311, -1.348, -1.039], [-10.389, -8.852, -1.039], [-6.233, -8.852, -1.039], [-6.233, -2.951, -1.039], [-2.078, -2.951, -1.039], [-8.311, -5.901, 1.039], [-10.389, -10.455, 1.039], [-4.156, -5.901, 1.039], [-6.233, -10.455, 1.039], [-4.156, 0.0, 1.039], [-6.233, -4.554, 1.039], [0.0, 0.0, 1.039], [-2.078, -4.554, 1.039], [-8.311, -7.249, 3.117], [-4.156, -7.249, 3.117], [-4.156, -1.348, 3.117], [-8.311, -1.348, 3.117], [-10.389, -8.852, 3.117], [-6.233, -8.852, 3.117], [-6.233, -2.951, 3.117], [-2.078, -2.951, 3.117], [-8.311, -5.901, 5.194], [-10.389, -10.455, 5.194], [-4.156, -5.901, 5.194], [-6.233, -10.455, 5.194], [-4.156, 0.0, 5.194], [-6.233, -4.554, 5.194], [0.0, 0.0, 5.194], [-2.078, -4.554, 5.194], [-8.296, -1.334, 7.249], [-4.185, -1.357, 7.231], [-4.157, -7.3, 7.239], [-8.299, -7.285, 7.25], [-2.081, -2.891, 7.219], [-6.23, -8.894, 7.326], [-10.376, -8.881, 7.338], [-6.25, -2.991, 7.335], [-8.288, 0.067, 9.288], [-4.186, 0.04, 9.25], [-4.246, -5.922, 9.268], [-2.098, -4.671, 9.181], [-8.249, -5.915, 9.3], [-10.378, -10.392, 9.487], [-6.24, -10.409, 9.53], [-6.242, -4.508, 9.46], [-8.218, -1.525, 11.173], [-2.141, -2.91, 11.064], [-4.293, -1.339, 11.3], [-8.464, -7.114, 11.449], [-6.375, -8.66, 11.594], [-4.487, -6.921, 11.507], [-6.215, -3.198, 11.746], [-9.813, -9.539, 11.887], [-2.054, -0.06, 12.1], [-2.23, -5.728, 12.228], [-7.763, -5.266, 13.201], [-3.27, -8.146, 13.401], [-7.76, -0.459, 13.453], [-3.497, -3.489, 13.368], [-7.564, -10.123, 13.606], [-4.876, -0.806, 13.938], [-5.047, -5.75, 13.841], [-9.015, -2.96, 14.134], [-8.926, -7.74, 14.297], [-4.912, -10.087, 14.42], [-6.154, -3.333, 14.59], [-10.287, -10.263, 14.723], [-2.2, -0.712, 15.073], [-2.195, -5.476, 15.093], [-6.292, -7.778, 15.245], [-3.591, -3.004, 15.972], [-7.672, -0.567, 16.133], [-7.722, -10.06, 16.303], [-3.404, -7.826, 16.106], [-7.735, -5.347, 15.972], [-4.945, -0.558, 16.845], [-4.917, -10.038, 17.151], [-9.02, -7.698, 17.142], [-4.896, -5.443, 16.692], [-9.185, -2.928, 16.947], [-2.155, -5.327, 17.942], [-6.348, -3.019, 17.494], [-2.158, -0.587, 17.902], [-10.417, -10.094, 18.008], [-6.275, -7.658, 17.951], [-3.647, -2.956, 18.639], [-7.687, -0.739, 18.933], [-7.576, -9.98, 19.083], [-3.486, -7.669, 18.855], [-7.683, -5.289, 18.747], [-9.118, -7.706, 19.88], [-4.859, -5.347, 19.534], [-9.227, -3.011, 19.769], [-4.878, -0.56, 19.667], [-4.744, -10.073, 19.838]]}}, {"contact_face": "(100)", "contact_strains_percent": [4.0, -2.1], "area_angstrom2": 98.1, "formula": "Al24As51Au36In24Mg45", "electron_barrier_eV": 0.54, "hole_barrier_eV": 0.83, "interface_energy_J_per_m2": 0.61, "rough_electron_barriers_at_the_semiconductors_upper_and_lower_faces_from_the_field_in_its_middle_eV": [0.71, 0.36], "k_mesh": [4, 2, 1], "largest_force_eV_per_angstrom": 0.031, "relaxation_settled": true, "thickest_mixed_layer_angstrom": 1.0, "contact_atoms": 81, "contact_atoms_over_3.6_angstrom_from_the_semiconductors": 52, "structure_from_the_learned_potential": {"lattice_angstrom": [[4.156, 5.901, 0.0], [-12.467, 5.901, 0.0], [-2.997, 5.43, 40.716]], "species": ["Mg", "Mg", "Mg", "Mg", "Mg", "Mg", "Mg", "Mg", "Mg", "Au", "Au", "Au", "Au", "Au", "Au", "Au", "Au", "Mg", "Mg", "Au", "Mg", "Mg", "Mg", "Mg", "Mg", "Mg", "Mg", "In", "In", "As", "As", "In", "As", "As", "Mg", "As", "Al", "Al", "As", "Al", "As", "Al", "As", "As", "As", "As", "As", "In", "In", "In", "In", "Al", "Al", "Al", "Al", "As", "As", "As", "As", "As", "As", "As", "As", "In", "In", "In", "In", "Al", "As", "Al", "As", "Al", "As", "Al", "As", "As", "As", "As", "As", "In", "In", "In", "In", "Al", "As", "Al", "As", "Al", "As", "Al", "As", "As", "As", "As", "As", "In", "In", "In", "In", "Al", "As", "Al", "As", "Al", "As", "Al", "As", "As", "As", "As", "As", "In", "In", "In", "In", "Al", "Al", "Al", "Al", "As", "As", "As", "As", "As", "As", "Mg", "As", "Mg", "Mg", "Mg", "Mg", "Mg", "In", "Mg", "Mg", "Au", "Au", "Au", "Au", "Au", "Au", "Au", "Au", "Au", "Mg", "Mg", "Mg", "Mg", "Mg", "Mg", "Mg", "Mg", "Mg", "Au", "Au", "Au", "Au", "Au", "Au", "Au", "Au", "Au", "Mg", "Mg", "Mg", "Mg", "Mg", "Mg", "Mg", "Mg", "Mg", "Au", "Au", "Au", "Au", "Au", "Au", "Au", "Au", "Au"], "cartesian_positions_angstrom": [[-9.578, 5.428, -19.116], [-3.057, 3.824, -18.98], [3.83, 6.084, -18.901], [-9.056, 8.456, -18.944], [-5.67, 8.046, -18.886], [0.103, 3.198, -18.843], [-2.485, 7.143, -18.783], [0.715, 6.564, -18.747], [-6.411, 4.286, -18.728], [-7.232, 10.1, -17.582], [-4.504, 5.74, -17.486], [-7.651, 6.469, -17.526], [-1.231, 5.07, -17.338], [2.18, 4.451, -17.357], [-1.952, 2.118, -16.756], [-10.425, 6.939, -16.587], [-2.83, 8.574, -16.447], [-4.38, 3.22, -16.375], [-9.013, 4.554, -16.17], [-5.707, 7.93, -16.111], [0.441, 3.084, -15.785], [3.809, 5.934, -15.777], [-8.469, 8.576, -15.731], [0.597, 6.14, -15.657], [-2.847, 6.044, -15.349], [-6.216, 5.484, -15.187], [-10.33, 6.332, -13.955], [-2.157, 2.717, -13.927], [-2.115, 8.596, -13.735], [-0.189, 4.646, -13.593], [-4.193, 4.534, -13.54], [-6.052, 8.694, -13.577], [-8.187, 10.463, -13.493], [-8.23, 4.694, -13.459], [2.011, 3.541, -12.905], [-2.096, 1.344, -11.595], [-0.036, 5.898, -11.45], [-4.138, 5.826, -11.406], [-2.103, 7.246, -11.462], [-8.322, 11.812, -11.393], [-10.382, 7.29, -11.448], [-8.255, 5.954, -11.339], [-6.163, 7.258, -11.393], [-0.027, 4.55, -9.375], [-4.141, 4.516, -9.337], [-8.295, 10.458, -9.335], [-8.286, 4.576, -9.313], [-2.083, 2.904, -9.434], [-2.077, 8.848, -9.364], [-6.196, 8.88, -9.326], [-10.398, 8.897, -9.276], [-0.008, 5.898, -7.268], [-4.144, 5.889, -7.263], [-8.33, 11.81, -7.25], [-8.289, 5.914, -7.241], [-2.086, 1.351, -7.309], [-2.079, 7.246, -7.286], [-6.215, 7.252, -7.276], [-10.389, 7.234, -7.276], [-8.311, 4.554, -5.194], [-4.156, 4.554, -5.194], [-8.311, 10.455, -5.194], [0.0, 4.554, -5.194], [-6.233, 8.852, -5.194], [-6.233, 2.951, -5.194], [2.078, 2.951, -5.194], [-2.078, 2.951, -5.194], [-8.311, 5.901, -3.117], [-6.233, 7.249, -3.117], [-4.156, 5.901, -3.117], [-2.078, 7.249, -3.117], [4.156, 5.901, -3.117], [-10.389, 7.249, -3.117], [0.0, 5.901, -3.117], [-2.078, 1.348, -3.117], [-8.311, 4.554, -1.039], [-4.156, 4.554, -1.039], [-8.311, 10.455, -1.039], [0.0, 4.554, -1.039], [-6.233, 8.852, -1.039], [-6.233, 2.951, -1.039], [2.078, 2.951, -1.039], [-2.078, 2.951, -1.039], [-8.311, 5.901, 1.039], [-6.233, 7.249, 1.039], [-4.156, 5.901, 1.039], [-2.078, 7.249, 1.039], [4.156, 5.901, 1.039], [-10.389, 7.249, 1.039], [0.0, 5.901, 1.039], [-2.078, 1.348, 1.039], [-8.311, 4.554, 3.117], [-4.156, 4.554, 3.117], [-8.311, 10.455, 3.117], [0.0, 4.554, 3.117], [-6.233, 8.852, 3.117], [-6.233, 2.951, 3.117], [2.078, 2.951, 3.117], [-2.078, 2.951, 3.117], [-8.311, 5.901, 5.194], [-6.233, 7.249, 5.194], [-4.156, 5.901, 5.194], [-2.078, 7.249, 5.194], [4.156, 5.901, 5.194], [-10.389, 7.249, 5.194], [0.0, 5.901, 5.194], [-2.078, 1.348, 5.194], [-4.203, 4.438, 7.15], [-8.288, 4.51, 7.209], [-8.285, 10.476, 7.247], [-0.02, 4.55, 7.296], [-10.383, 8.916, 7.221], [-6.224, 8.854, 7.287], [-2.09, 2.904, 7.36], [-2.11, 8.712, 7.403], [-8.289, 5.991, 9.14], [-4.236, 5.81, 9.136], [-8.264, 11.901, 9.239], [-0.002, 5.809, 9.424], [-10.352, 7.39, 9.386], [-6.225, 7.287, 9.42], [-2.161, 7.093, 9.561], [-2.078, 1.393, 9.58], [-4.61, 4.116, 10.843], [-8.401, 4.479, 11.052], [-10.239, 9.356, 11.12], [-8.119, 10.699, 11.363], [-6.258, 8.879, 11.547], [-2.551, 8.565, 11.794], [-3.532, 2.048, 11.906], [-6.305, 5.865, 11.959], [-0.61, 1.462, 12.004], [-0.115, 4.778, 12.095], [-9.894, 6.401, 12.048], [-3.077, 5.543, 12.252], [-4.709, 7.493, 13.552], [1.37, 2.633, 13.537], [-7.793, 7.761, 13.618], [-1.3, 6.888, 13.714], [-1.902, 3.353, 13.726], [-8.276, 4.691, 13.768], [-4.963, 3.96, 13.794], [1.762, 6.206, 13.83], [-7.66, 11.496, 13.863], [-6.13, 9.325, 15.183], [-9.319, 9.849, 15.183], [-6.39, 6.002, 15.26], [-2.79, 8.646, 15.289], [-3.252, 5.468, 15.344], [-9.74, 6.729, 15.272], [-0.034, 4.737, 15.331], [-0.513, 1.593, 15.43], [-3.661, 2.13, 15.476], [-7.456, 11.244, 16.794], [-7.857, 7.96, 16.937], [-8.394, 4.741, 16.778], [1.924, 5.918, 16.941], [1.403, 2.819, 16.971], [-1.424, 6.723, 16.967], [-1.89, 3.551, 17.037], [-4.72, 7.441, 16.91], [-5.082, 4.057, 17.017], [-9.134, 9.957, 18.571], [-9.771, 6.631, 18.528], [-6.048, 9.402, 18.546], [0.016, 4.812, 18.579], [-0.473, 1.469, 18.547], [-3.317, 5.426, 18.594], [-3.678, 2.062, 18.598], [-6.537, 5.996, 18.513], [-2.875, 8.768, 18.529], [-7.454, 11.343, 20.305], [-7.864, 7.898, 20.165], [-8.324, 4.784, 20.281], [2.025, 5.969, 20.224], [1.42, 2.784, 20.061], [-1.55, 6.884, 20.124], [-1.881, 3.449, 20.126], [-4.715, 7.377, 20.067], [-5.168, 4.098, 20.278]]}, "structure_relaxed_in_r2scan": {"lattice_angstrom": [[4.156, 5.901, 0.0], [-12.467, 5.901, 0.0], [-3.006, 5.418, 40.713]], "species": ["Mg", "Mg", "Mg", "Mg", "Mg", "Mg", "Mg", "Mg", "Mg", "Au", "Au", "Au", "Au", "Au", "Au", "Au", "Au", "Mg", "Mg", "Au", "Mg", "Mg", "Mg", "Mg", "Mg", "Mg", "Mg", "In", "In", "As", "As", "In", "As", "As", "Mg", "As", "Al", "Al", "As", "Al", "As", "Al", "As", "As", "As", "As", "As", "In", "In", "In", "In", "Al", "Al", "Al", "Al", "As", "As", "As", "As", "As", "As", "As", "As", "In", "In", "In", "In", "Al", "As", "Al", "As", "Al", "As", "Al", "As", "As", "As", "As", "As", "In", "In", "In", "In", "Al", "As", "Al", "As", "Al", "As", "Al", "As", "As", "As", "As", "As", "In", "In", "In", "In", "Al", "As", "Al", "As", "Al", "As", "Al", "As", "As", "As", "As", "As", "In", "In", "In", "In", "Al", "Al", "Al", "Al", "As", "As", "As", "As", "As", "As", "Mg", "As", "Mg", "Mg", "Mg", "Mg", "Mg", "In", "Mg", "Mg", "Au", "Au", "Au", "Au", "Au", "Au", "Au", "Au", "Au", "Mg", "Mg", "Mg", "Mg", "Mg", "Mg", "Mg", "Mg", "Mg", "Au", "Au", "Au", "Au", "Au", "Au", "Au", "Au", "Au", "Mg", "Mg", "Mg", "Mg", "Mg", "Mg", "Mg", "Mg", "Mg", "Au", "Au", "Au", "Au", "Au", "Au", "Au", "Au", "Au"], "cartesian_positions_angstrom": [[-9.585, 5.444, -19.115], [-3.067, 3.829, -19.006], [3.858, 6.077, -18.903], [-9.074, 8.493, -18.958], [-5.678, 8.036, -18.884], [0.108, 3.22, -18.857], [-2.473, 7.166, -18.824], [0.716, 6.566, -18.758], [-6.396, 4.335, -18.728], [-7.219, 10.064, -17.57], [-4.45, 5.737, -17.496], [-7.684, 6.509, -17.525], [-1.271, 5.09, -17.329], [2.162, 4.478, -17.348], [-1.938, 2.107, -16.771], [-10.444, 6.905, -16.583], [-2.853, 8.576, -16.462], [-4.392, 3.196, -16.416], [-8.995, 4.542, -16.198], [-5.719, 7.924, -16.124], [0.44, 3.093, -15.807], [3.795, 5.911, -15.772], [-8.504, 8.594, -15.745], [0.583, 6.13, -15.665], [-2.879, 6.06, -15.331], [-6.214, 5.475, -15.234], [-10.324, 6.301, -13.968], [-2.14, 2.727, -13.938], [-2.105, 8.592, -13.735], [-0.171, 4.639, -13.576], [-4.186, 4.523, -13.53], [-6.05, 8.678, -13.585], [-8.176, 10.46, -13.473], [-8.225, 4.671, -13.453], [2.028, 3.494, -12.948], [-2.087, 1.351, -11.58], [-0.02, 5.893, -11.451], [-4.134, 5.827, -11.413], [-2.091, 7.241, -11.438], [-8.322, 11.806, -11.392], [-10.379, 7.273, -11.436], [-8.253, 5.94, -11.352], [-6.166, 7.252, -11.379], [-0.019, 4.554, -9.363], [-4.141, 4.523, -9.327], [-8.297, 10.46, -9.326], [-8.287, 4.572, -9.308], [-2.08, 2.908, -9.444], [-2.075, 8.848, -9.369], [-6.2, 8.874, -9.337], [-10.395, 8.889, -9.296], [-0.004, 5.9, -7.275], [-4.144, 5.893, -7.268], [-8.328, 11.81, -7.258], [-8.29, 5.912, -7.25], [-2.084, 1.361, -7.304], [-2.077, 7.254, -7.28], [-6.216, 7.258, -7.27], [-10.387, 7.241, -7.272], [-8.311, 4.554, -5.194], [-4.156, 4.554, -5.194], [-8.311, 10.455, -5.194], [0.0, 4.554, -5.194], [-6.233, 8.852, -5.194], [-6.233, 2.951, -5.194], [2.078, 2.951, -5.194], [-2.078, 2.951, -5.194], [-8.311, 5.901, -3.117], [-6.233, 7.249, -3.117], [-4.156, 5.901, -3.117], [-2.078, 7.249, -3.117], [4.156, 5.901, -3.117], [-10.389, 7.249, -3.117], [0.0, 5.901, -3.117], [-2.078, 1.348, -3.117], [-8.311, 4.554, -1.039], [-4.156, 4.554, -1.039], [-8.311, 10.455, -1.039], [0.0, 4.554, -1.039], [-6.233, 8.852, -1.039], [-6.233, 2.951, -1.039], [2.078, 2.951, -1.039], [-2.078, 2.951, -1.039], [-8.311, 5.901, 1.039], [-6.233, 7.249, 1.039], [-4.156, 5.901, 1.039], [-2.078, 7.249, 1.039], [4.156, 5.901, 1.039], [-10.389, 7.249, 1.039], [0.0, 5.901, 1.039], [-2.078, 1.348, 1.039], [-8.311, 4.554, 3.117], [-4.156, 4.554, 3.117], [-8.311, 10.455, 3.117], [0.0, 4.554, 3.117], [-6.233, 8.852, 3.117], [-6.233, 2.951, 3.117], [2.078, 2.951, 3.117], [-2.078, 2.951, 3.117], [-8.311, 5.901, 5.194], [-6.233, 7.249, 5.194], [-4.156, 5.901, 5.194], [-2.078, 7.249, 5.194], [4.156, 5.901, 5.194], [-10.389, 7.249, 5.194], [0.0, 5.901, 5.194], [-2.078, 1.348, 5.194], [-4.201, 4.433, 7.145], [-8.275, 4.51, 7.201], [-8.271, 10.485, 7.242], [-0.024, 4.553, 7.285], [-10.376, 8.928, 7.226], [-6.216, 8.856, 7.301], [-2.086, 2.899, 7.376], [-2.104, 8.705, 7.417], [-8.282, 5.992, 9.142], [-4.246, 5.798, 9.147], [-8.238, 11.92, 9.237], [0.01, 5.795, 9.438], [-10.327, 7.406, 9.369], [-6.216, 7.291, 9.418], [-2.164, 7.076, 9.535], [-2.072, 1.378, 9.564], [-4.622, 4.079, 10.828], [-8.405, 4.489, 11.047], [-10.218, 9.346, 11.157], [-8.093, 10.69, 11.329], [-6.241, 8.88, 11.589], [-2.574, 8.554, 11.764], [-3.52, 2.057, 11.943], [-6.296, 5.855, 11.968], [-0.634, 1.43, 12.017], [-0.072, 4.807, 12.133], [-9.893, 6.403, 12.064], [-3.056, 5.496, 12.248], [-4.635, 7.445, 13.572], [1.304, 2.644, 13.542], [-7.786, 7.734, 13.625], [-1.32, 6.898, 13.715], [-1.907, 3.368, 13.758], [-8.265, 4.67, 13.76], [-5.001, 3.994, 13.77], [1.77, 6.184, 13.84], [-7.63, 11.444, 13.854], [-6.116, 9.332, 15.186], [-9.335, 9.851, 15.182], [-6.391, 5.981, 15.282], [-2.783, 8.668, 15.305], [-3.255, 5.445, 15.345], [-9.759, 6.722, 15.276], [-0.04, 4.744, 15.332], [-0.521, 1.566, 15.423], [-3.67, 2.136, 15.46], [-7.486, 11.267, 16.817], [-7.862, 7.96, 16.885], [-8.398, 4.758, 16.811], [1.883, 5.977, 16.95], [1.38, 2.825, 16.952], [-1.426, 6.722, 16.938], [-1.886, 3.523, 17.037], [-4.709, 7.433, 16.886], [-5.082, 4.053, 17.025], [-9.159, 9.967, 18.558], [-9.776, 6.632, 18.52], [-6.058, 9.394, 18.531], [0.013, 4.808, 18.57], [-0.472, 1.454, 18.548], [-3.322, 5.429, 18.575], [-3.681, 2.071, 18.596], [-6.539, 6.008, 18.52], [-2.868, 8.768, 18.531], [-7.452, 11.344, 20.31], [-7.89, 7.914, 20.128], [-8.321, 4.764, 20.278], [2.006, 5.982, 20.231], [1.42, 2.778, 20.065], [-1.542, 6.868, 20.09], [-1.888, 3.475, 20.126], [-4.714, 7.383, 20.068], [-5.187, 4.131, 20.308]]}}, {"contact_face": "(100)", "contact_strains_percent": [3.9, -1.9], "area_angstrom2": 98.1, "formula": "Al24As53Au36In26Mg44", "electron_barrier_eV": 0.69, "hole_barrier_eV": 0.67, "interface_energy_J_per_m2": 0.7, "k_mesh": [4, 4, 1], "largest_force_eV_per_angstrom": 0.03, "relaxation_settled": true, "thickest_mixed_layer_angstrom": 2.8, "contact_atoms": 80, "contact_atoms_over_3.6_angstrom_from_the_semiconductors": 53, "structure_from_the_learned_potential": {"lattice_angstrom": [[8.311, 5.901, 0.0], [-8.311, 5.901, 0.0], [1.675, 1.836, 42.053]], "species": ["Mg", "Mg", "Mg", "Mg", "Mg", "Mg", "Mg", "Mg", "Mg", "Au", "Au", "Au", "Au", "Au", "Au", "Au", "Au", "Au", "Mg", "Mg", "Mg", "As", "Mg", "Mg", "Mg", "Mg", "In", "As", "As", "As", "In", "As", "Mg", "In", "As", "Al", "Al", "As", "Al", "Al", "As", "As", "As", "As", "As", "As", "In", "In", "In", "In", "Al", "Al", "Al", "Al", "As", "As", "As", "As", "As", "As", "As", "As", "In", "In", "In", "In", "Al", "As", "Al", "As", "Al", "As", "Al", "As", "As", "As", "As", "As", "In", "In", "In", "In", "Al", "As", "Al", "As", "Al", "As", "Al", "As", "As", "As", "As", "As", "In", "In", "In", "In", "Al", "As", "Al", "As", "Al", "As", "Al", "As", "As", "As", "As", "As", "In", "In", "In", "In", "Al", "As", "Al", "Al", "Al", "As", "As", "As", "Mg", "As", "Mg", "As", "In", "As", "As", "In", "Mg", "Mg", "Mg", "Mg", "Mg", "Mg", "Mg", "In", "Au", "Au", "Au", "Au", "Au", "Au", "Au", "Au", "Au", "Mg", "Mg", "Mg", "Mg", "Mg", "Mg", "Mg", "Mg", "Mg", "Au", "Au", "Au", "Au", "Au", "Au", "Au", "Au", "Au", "Mg", "Mg", "Mg", "Mg", "Mg", "Mg", "Mg", "Mg", "Mg", "Au", "Au", "Au", "Au", "Au", "Au", "Au", "Au", "Au"], "cartesian_positions_angstrom": [[3.567, 7.84, -19.031], [-3.991, 9.146, -18.934], [0.664, 9.839, -18.93], [6.232, 6.068, -18.892], [1.77, 5.094, -18.873], [-0.126, 2.538, -18.823], [-5.893, 6.646, -18.806], [-2.858, 4.392, -18.624], [-1.063, 7.193, -18.563], [-5.415, 4.262, -17.422], [-0.364, 4.729, -17.306], [-3.67, 6.738, -17.34], [-1.82, 9.845, -17.368], [1.568, 7.345, -17.347], [4.002, 5.575, -17.255], [-8.119, 6.106, -17.16], [1.636, 2.572, -16.449], [-1.706, 2.406, -16.244], [0.507, 9.425, -15.933], [3.944, 8.108, -15.935], [4.196, 3.18, -15.829], [-1.696, 7.708, -15.683], [1.77, 5.443, -15.407], [-5.7, 6.072, -15.37], [-2.317, 5.114, -15.402], [6.281, 5.807, -15.238], [1.919, 2.856, -13.662], [-0.044, 4.69, -13.59], [-4.204, 4.634, -13.562], [4.122, 4.723, -13.584], [2.116, 8.638, -13.606], [0.03, 10.591, -13.55], [-2.038, 2.921, -13.53], [-2.061, 8.937, -13.302], [6.245, 7.234, -11.533], [-4.168, 5.881, -11.443], [0.032, 5.867, -11.43], [-6.223, 7.278, -11.472], [0.016, 11.818, -11.401], [4.174, 5.903, -11.397], [2.087, 7.242, -11.387], [-2.07, 7.208, -11.374], [-0.014, 4.545, -9.346], [-4.141, 4.557, -9.354], [4.164, 4.549, -9.338], [0.009, 10.459, -9.341], [-2.08, 2.92, -9.41], [2.074, 2.969, -9.366], [2.09, 8.872, -9.331], [-2.071, 8.855, -9.319], [0.001, 5.893, -7.268], [-4.155, 5.898, -7.27], [4.162, 5.906, -7.264], [-0.002, 11.812, -7.264], [-6.23, 7.25, -7.29], [6.234, 7.257, -7.29], [2.079, 7.241, -7.273], [-2.074, 7.237, -7.26], [-4.156, 4.554, -5.194], [0.0, 10.455, -5.194], [0.0, 4.554, -5.194], [4.156, 4.554, -5.194], [2.078, 8.852, -5.194], [-2.078, 8.852, -5.194], [-2.078, 2.951, -5.194], [2.078, 2.951, -5.194], [-4.156, 5.901, -3.117], [2.078, 7.249, -3.117], [8.311, 5.901, -3.117], [-2.078, 7.249, -3.117], [0.0, 5.901, -3.117], [6.233, 7.249, -3.117], [4.156, 5.901, -3.117], [-6.233, 7.249, -3.117], [-4.156, 4.554, -1.039], [0.0, 10.455, -1.039], [0.0, 4.554, -1.039], [4.156, 4.554, -1.039], [2.078, 8.852, -1.039], [-2.078, 8.852, -1.039], [-2.078, 2.951, -1.039], [2.078, 2.951, -1.039], [-4.156, 5.901, 1.039], [2.078, 7.249, 1.039], [8.311, 5.901, 1.039], [-2.078, 7.249, 1.039], [0.0, 5.901, 1.039], [6.233, 7.249, 1.039], [4.156, 5.901, 1.039], [-6.233, 7.249, 1.039], [-4.156, 4.554, 3.117], [0.0, 10.455, 3.117], [0.0, 4.554, 3.117], [4.156, 4.554, 3.117], [2.078, 8.852, 3.117], [-2.078, 8.852, 3.117], [-2.078, 2.951, 3.117], [2.078, 2.951, 3.117], [-4.156, 5.901, 5.194], [2.078, 7.249, 5.194], [8.311, 5.901, 5.194], [-2.078, 7.249, 5.194], [0.0, 5.901, 5.194], [6.233, 7.249, 5.194], [4.156, 5.901, 5.194], [-6.233, 7.249, 5.194], [-0.005, 4.555, 7.263], [0.01, 10.437, 7.268], [-4.177, 4.564, 7.275], [4.161, 4.548, 7.277], [-2.096, 2.995, 7.223], [2.084, 2.97, 7.261], [2.074, 8.812, 7.294], [-2.078, 8.82, 7.315], [0.0, 11.841, 9.296], [6.192, 7.202, 9.229], [4.081, 5.906, 9.342], [-4.081, 5.9, 9.357], [-0.027, 5.879, 9.342], [-6.181, 7.25, 9.357], [2.013, 7.239, 9.418], [-2.056, 7.294, 9.486], [1.89, 9.195, 11.013], [-4.192, 4.545, 11.417], [-2.137, 9.043, 11.368], [-0.072, 4.507, 11.416], [-2.086, 2.661, 11.418], [4.059, 4.855, 11.583], [-0.047, 10.888, 11.588], [2.239, 2.786, 11.546], [-5.99, 5.54, 13.235], [-1.228, 6.169, 13.321], [6.146, 5.252, 13.376], [3.457, 6.919, 13.504], [1.444, 4.553, 13.647], [-0.13, 1.881, 13.701], [-3.233, 3.737, 13.77], [0.052, 8.907, 13.806], [-2.669, 8.478, 14.062], [2.59, 2.112, 14.266], [5.776, 7.292, 15.06], [2.708, 9.289, 15.025], [-3.624, 6.041, 15.095], [1.1, 6.692, 15.158], [3.819, 4.722, 15.201], [-0.89, 4.127, 15.264], [0.07, 11.375, 15.24], [-5.904, 5.807, 16.632], [-1.338, 6.468, 16.656], [3.4, 7.042, 16.724], [6.109, 5.056, 16.732], [-4.098, 8.348, 16.677], [1.514, 4.364, 16.732], [-3.231, 3.773, 16.768], [-0.329, 1.844, 16.813], [0.524, 9.062, 16.821], [-0.876, 4.171, 18.368], [1.0, 6.74, 18.254], [2.813, 9.383, 18.348], [1.991, 2.106, 18.381], [3.825, 4.727, 18.397], [5.64, 7.377, 18.392], [-3.617, 6.104, 18.365], [-1.796, 8.674, 18.272], [0.135, 11.338, 18.401], [1.459, 4.488, 19.912], [3.26, 7.081, 19.928], [-3.173, 3.808, 19.956], [-3.995, 8.366, 20.0], [6.145, 5.022, 19.965], [-0.361, 1.83, 19.972], [-1.282, 6.444, 19.969], [0.507, 9.015, 20.003], [-5.894, 5.721, 20.002], [-0.768, 4.185, 21.565], [0.99, 6.766, 21.628], [2.782, 9.306, 21.618], [1.944, 2.184, 21.48], [3.759, 4.768, 21.49], [5.615, 7.356, 21.458], [-3.569, 6.126, 21.583], [-1.655, 8.599, 21.747], [0.063, 11.273, 21.641]]}, "structure_relaxed_in_r2scan": {"lattice_angstrom": [[8.311, 5.901, 0.0], [-8.311, 5.901, 0.0], [1.66, 1.847, 42.051]], "species": ["Mg", "Mg", "Mg", "Mg", "Mg", "Mg", "Mg", "Mg", "Mg", "Au", "Au", "Au", "Au", "Au", "Au", "Au", "Au", "Au", "Mg", "Mg", "Mg", "As", "Mg", "Mg", "Mg", "Mg", "In", "As", "As", "As", "In", "As", "Mg", "In", "As", "Al", "Al", "As", "Al", "Al", "As", "As", "As", "As", "As", "As", "In", "In", "In", "In", "Al", "Al", "Al", "Al", "As", "As", "As", "As", "As", "As", "As", "As", "In", "In", "In", "In", "Al", "As", "Al", "As", "Al", "As", "Al", "As", "As", "As", "As", "As", "In", "In", "In", "In", "Al", "As", "Al", "As", "Al", "As", "Al", "As", "As", "As", "As", "As", "In", "In", "In", "In", "Al", "As", "Al", "As", "Al", "As", "Al", "As", "As", "As", "As", "As", "In", "In", "In", "In", "Al", "As", "Al", "Al", "Al", "As", "As", "As", "Mg", "As", "Mg", "As", "In", "As", "As", "In", "Mg", "Mg", "Mg", "Mg", "Mg", "Mg", "Mg", "In", "Au", "Au", "Au", "Au", "Au", "Au", "Au", "Au", "Au", "Mg", "Mg", "Mg", "Mg", "Mg", "Mg", "Mg", "Mg", "Mg", "Au", "Au", "Au", "Au", "Au", "Au", "Au", "Au", "Au", "Mg", "Mg", "Mg", "Mg", "Mg", "Mg", "Mg", "Mg", "Mg", "Au", "Au", "Au", "Au", "Au", "Au", "Au", "Au", "Au"], "cartesian_positions_angstrom": [[3.599, 7.854, -19.038], [-3.982, 9.132, -18.944], [0.668, 9.803, -18.933], [6.243, 6.048, -18.917], [1.784, 5.063, -18.85], [-0.112, 2.507, -18.833], [-5.879, 6.656, -18.834], [-2.863, 4.404, -18.647], [-1.043, 7.183, -18.558], [-5.408, 4.28, -17.434], [-0.375, 4.709, -17.322], [-3.681, 6.752, -17.345], [-1.814, 9.845, -17.373], [1.598, 7.341, -17.346], [4.024, 5.618, -17.277], [-8.098, 6.088, -17.18], [1.612, 2.607, -16.479], [-1.674, 2.401, -16.206], [0.48, 9.387, -15.941], [3.964, 8.153, -15.941], [4.165, 3.213, -15.848], [-1.771, 7.724, -15.661], [1.712, 5.431, -15.425], [-5.703, 6.097, -15.386], [-2.269, 5.12, -15.391], [6.317, 5.788, -15.254], [1.904, 2.849, -13.68], [-0.054, 4.686, -13.561], [-4.206, 4.653, -13.575], [4.119, 4.717, -13.581], [2.121, 8.658, -13.609], [0.006, 10.56, -13.531], [-2.047, 2.94, -13.506], [-2.095, 8.929, -13.279], [6.236, 7.231, -11.518], [-4.183, 5.881, -11.446], [0.024, 5.877, -11.425], [-6.236, 7.279, -11.472], [0.005, 11.814, -11.405], [4.168, 5.906, -11.403], [2.083, 7.249, -11.391], [-2.085, 7.207, -11.354], [-0.015, 4.548, -9.34], [-4.147, 4.556, -9.354], [4.154, 4.552, -9.336], [0.005, 10.462, -9.334], [-2.081, 2.921, -9.417], [2.07, 2.966, -9.372], [2.084, 8.873, -9.337], [-2.076, 8.862, -9.318], [0.002, 5.898, -7.27], [-4.156, 5.901, -7.274], [4.158, 5.909, -7.267], [-0.002, 11.815, -7.266], [-6.231, 7.257, -7.288], [6.232, 7.265, -7.291], [2.077, 7.251, -7.273], [-2.076, 7.245, -7.259], [-4.156, 4.554, -5.194], [0.0, 10.455, -5.194], [0.0, 4.554, -5.194], [4.156, 4.554, -5.194], [2.078, 8.852, -5.194], [-2.078, 8.852, -5.194], [-2.078, 2.951, -5.194], [2.078, 2.951, -5.194], [-4.156, 5.901, -3.117], [2.078, 7.249, -3.117], [8.311, 5.901, -3.117], [-2.078, 7.249, -3.117], [0.0, 5.901, -3.117], [6.233, 7.249, -3.117], [4.156, 5.901, -3.117], [-6.233, 7.249, -3.117], [-4.156, 4.554, -1.039], [0.0, 10.455, -1.039], [0.0, 4.554, -1.039], [4.156, 4.554, -1.039], [2.078, 8.852, -1.039], [-2.078, 8.852, -1.039], [-2.078, 2.951, -1.039], [2.078, 2.951, -1.039], [-4.156, 5.901, 1.039], [2.078, 7.249, 1.039], [8.311, 5.901, 1.039], [-2.078, 7.249, 1.039], [0.0, 5.901, 1.039], [6.233, 7.249, 1.039], [4.156, 5.901, 1.039], [-6.233, 7.249, 1.039], [-4.156, 4.554, 3.117], [0.0, 10.455, 3.117], [0.0, 4.554, 3.117], [4.156, 4.554, 3.117], [2.078, 8.852, 3.117], [-2.078, 8.852, 3.117], [-2.078, 2.951, 3.117], [2.078, 2.951, 3.117], [-4.156, 5.901, 5.194], [2.078, 7.249, 5.194], [8.311, 5.901, 5.194], [-2.078, 7.249, 5.194], [0.0, 5.901, 5.194], [6.233, 7.249, 5.194], [4.156, 5.901, 5.194], [-6.233, 7.249, 5.194], [-0.003, 4.551, 7.253], [0.01, 10.441, 7.264], [-4.182, 4.567, 7.267], [4.165, 4.543, 7.265], [-2.097, 2.999, 7.228], [2.085, 2.966, 7.27], [2.073, 8.814, 7.299], [-2.072, 8.818, 7.321], [0.005, 11.835, 9.304], [6.202, 7.205, 9.22], [4.096, 5.908, 9.328], [-4.075, 5.904, 9.354], [-0.022, 5.881, 9.331], [-6.183, 7.249, 9.357], [2.022, 7.235, 9.405], [-2.049, 7.296, 9.478], [1.902, 9.172, 11.026], [-4.185, 4.532, 11.38], [-2.132, 9.044, 11.37], [-0.067, 4.516, 11.402], [-2.08, 2.682, 11.405], [4.082, 4.843, 11.554], [-0.032, 10.869, 11.592], [2.255, 2.826, 11.524], [-5.969, 5.516, 13.225], [-1.235, 6.156, 13.352], [6.139, 5.251, 13.393], [3.436, 6.914, 13.513], [1.41, 4.519, 13.668], [-0.136, 1.849, 13.729], [-3.254, 3.722, 13.77], [0.105, 8.895, 13.801], [-2.635, 8.49, 14.11], [2.637, 2.095, 14.232], [5.724, 7.296, 15.082], [2.715, 9.325, 15.076], [-3.638, 6.021, 15.091], [1.112, 6.668, 15.175], [3.781, 4.739, 15.187], [-0.895, 4.106, 15.268], [0.058, 11.338, 15.246], [-5.92, 5.834, 16.635], [-1.344, 6.463, 16.672], [3.394, 7.052, 16.732], [6.085, 5.04, 16.734], [-4.094, 8.357, 16.686], [1.506, 4.341, 16.75], [-3.218, 3.76, 16.783], [-0.356, 1.819, 16.824], [0.514, 9.025, 16.839], [-0.865, 4.186, 18.366], [1.002, 6.681, 18.268], [2.808, 9.395, 18.299], [1.988, 2.101, 18.395], [3.787, 4.777, 18.384], [5.626, 7.362, 18.383], [-3.627, 6.091, 18.366], [-1.783, 8.685, 18.309], [0.118, 11.307, 18.391], [1.465, 4.473, 19.935], [3.243, 7.1, 19.924], [-3.172, 3.801, 19.949], [-4.001, 8.386, 19.983], [6.13, 5.016, 19.966], [-0.377, 1.83, 19.965], [-1.284, 6.44, 19.98], [0.535, 9.002, 20.016], [-5.902, 5.694, 19.988], [-0.768, 4.181, 21.544], [0.998, 6.759, 21.666], [2.833, 9.28, 21.632], [1.959, 2.14, 21.484], [3.751, 4.804, 21.476], [5.595, 7.35, 21.461], [-3.613, 6.15, 21.574], [-1.638, 8.586, 21.727], [0.045, 11.308, 21.638]]}}], "notes_on_the_results": {"notes": ["in cells 1 and 2 the two interfaces together are rich in the semiconductor's anions, as the search could choose among a face's endings and add atoms; a real contact with fewer to draw on could have another barrier", "in 1 of its 4 cells the two crystals have mixed, so the interface isn't abrupt: the barrier there is that of the mixed layer found, and not of the contact's own crystal and face, and the interface energy includes the heat of that reaction, as far as this thin cell and short search let it go", "the search could add or remove atoms at the chemical potentials given, as if from a reservoir, and the interface energy includes what that gained; had the two crystals been their only source, with pure elements left over or the alloy's proportions shifted, the same cells would give 1.06 J/m², or less if those elements reacted in turn"]}, "run_times": ["structure search with the learned potential PET-MAD, 5 runs (88 to 183 atoms): 261 to 1,036 s each on 16 vCPUs (AMD EPYC, Intel Xeon).", "r²SCAN relaxation in our DFT code, 4 runs (125 to 183 atoms): 167 to 385 s each on 16 vCPUs (AMD EPYC, Intel Xeon).", "r²SCAN single point in our DFT code (125 atoms): 835 s on 16 vCPUs (AMD EPYC).", "r²SCAN single point in our DFT code (154 atoms): 167 s on 16 vCPUs (AMD EPYC).", "r²SCAN single point in our DFT code, 2 runs (180 to 183 atoms): 212 to 224 s each on 60 vCPUs (Intel Xeon)."]}